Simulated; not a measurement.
{"series": "OH, at the dangling bond that H113 leaves in a stack of SiO₂ on Si(001) (model 3), and in stacks of the same bonding, by the channel's share of Ge", "what_changes": "the channel's share of Ge", "about": "These values are gathered from the members' own records, and the series may have further members that aren't given here. A pair of members is compared in the methods that have both. The methods disagree on it if two put it in opposite orders, each by more than any stated margin, and it's otherwise too close to tell if one is within that margin. Signs are counted likewise. A percentage is null where the mean size is within the margin. Agreement between methods doesn't show that they're right.", "quantities": [{"quantity": "the binding energy against the free atoms or radicals, in eV, with the Fermi level at mid-gap in the material that each member names", "methods_and_checks": [{"for": ["25%: a dangling bond on Si, backed by three O, with Si₀.₇₅Ge₀.₂₅"], "about": "Plane-wave PAW DFT, with waves that fade out about a cutoff of 510 eV and end at 561, the one k-point (¼, ¼, ¼) and 0.01 eV of Gaussian smearing. The meta-GGA r²SCAN and the screened hybrid HSE06 each relaxed all the atoms, at a fixed lattice. The learned potential PET-MAD proposed the forms. Each defect is in its lowest held charge, and a group such as OH is whole unless a note says otherwise. A layer's band edges are calculated apart, in the same functional on a k-mesh, and lined up by the potential at its inner atoms. They are the bulk material's, and lack a thin layer's confinement, though a monolayer's are those of the lone sheet. A crystal's have r²SCAN's shift from spin–orbit coupling, which nothing else has, and a glass's lie in the tails of its bands. Against 10 measured activation energies of H₂'s reaction with dangling bonds and of the H's loss, with zero-point terms, HSE06 was 0.35 eV off on average (16% of their size). That missed our marks, but beat predicting no change between like cases. The others' mean misses were: HISS 0.36 eV (17%), r²SCAN 0.39 eV (18%). At the Si and Ge of a channel, its barriers counted from H₂ in the gas were on average 0.33 eV too low (21%), and its energies to free an H atom 0.48 eV too high (18%). Some of the measured barriers count from H₂ dissolved in the oxide, which could move that first error by 0.1 eV (6%) either way. Those are all in Si, SiGe, SiC or SiO₂, and no other material's, passivant's or step's energy was checked. r²SCAN's anharmonic X–H stretches were on average 2.6% from 12 measured ones, some of them on free surfaces. That failed our check, as it did no better between like cases than predicting no change. Against 10 measured levels of dangling bonds at Si and SiC under SiO₂, HSE06 was 0.58 eV off on average (28% of the gap). That failed our check, as it did no better between like cases than predicting no change. On Si its +1/0 levels were on average 0.31 eV too low (28%), and its 0/−1 levels 0.13 eV too high (12%). On SiC those of a C adatom over a second-layer C, which may not be the measured centre, were 2.01 eV too high (62%). Against 46 measured levels of main-group defects in bulk crystals, placed in the middle of such stacks' channels, HSE06 gave a value for 43, and was 0.13 eV off on average (7% of the gap). That missed our marks, but beat predicting no change between like cases. Against 24 measured levels of transition metals placed likewise, HSE06 was 0.18 eV off on average (13% of the gap). That passed our check. Against 9 measured levels in insulators, which are less surely assigned, HSE06 gave a value for 7, and was 0.54 eV off on average (8% of the insulator's calculated gap), mostly too low. That missed our marks, but beat predicting no change between like cases. Against 36 measured valence offsets at insulators, HSE06 was 0.73 eV off on average (36% of their size), mostly too low. That missed our marks, but beat predicting no change between like cases. HSE06's isotropic hyperfine couplings were a median of 22% from 9 measured ones. That missed our marks, but beat predicting no change between like cases. On SiO₂ on strained Si₀.₇₅Ge₀.₂₅(001): The disorder of so small a cell leaves a built-in field of about 0.5 V/nm in the film, in HSE06, which shifts its levels with depth. The alloy's order has two planes of pure Si and two of half Ge in turn, which a trend with depth will follow. The three planes beside interface 2 have no Ge."}, {"for": ["50%: a dangling bond on Si, backed by three O, with Si₀.₅Ge₀.₅"], "about": "Plane-wave PAW DFT, with waves that fade out about a cutoff of 510 eV and end at 561, the one k-point (¼, ¼, ¼) and 0.01 eV of Gaussian smearing. The meta-GGA r²SCAN and the screened hybrid HSE06 each relaxed all the atoms, at a fixed lattice. The learned potential PET-MAD proposed the forms. Each defect is in its lowest held charge, and a group such as OH is whole unless a note says otherwise. A layer's band edges are calculated apart, in the same functional on a k-mesh, and lined up by the potential at its inner atoms. They are the bulk material's, and lack a thin layer's confinement, though a monolayer's are those of the lone sheet. A crystal's have r²SCAN's shift from spin–orbit coupling, which nothing else has, and a glass's lie in the tails of its bands. Against 10 measured activation energies of H₂'s reaction with dangling bonds and of the H's loss, with zero-point terms, HSE06 was 0.35 eV off on average (16% of their size). That missed our marks, but beat predicting no change between like cases. The others' mean misses were: HISS 0.36 eV (17%), r²SCAN 0.39 eV (18%). At the Si and Ge of a channel, its barriers counted from H₂ in the gas were on average 0.33 eV too low (21%), and its energies to free an H atom 0.48 eV too high (18%). Some of the measured barriers count from H₂ dissolved in the oxide, which could move that first error by 0.1 eV (6%) either way. Those are all in Si, SiGe, SiC or SiO₂, and no other material's, passivant's or step's energy was checked. r²SCAN's anharmonic X–H stretches were on average 2.6% from 12 measured ones, some of them on free surfaces. That failed our check, as it did no better between like cases than predicting no change. Against 10 measured levels of dangling bonds at Si and SiC under SiO₂, HSE06 was 0.58 eV off on average (28% of the gap). That failed our check, as it did no better between like cases than predicting no change. On Si its +1/0 levels were on average 0.31 eV too low (28%), and its 0/−1 levels 0.13 eV too high (12%). On SiC those of a C adatom over a second-layer C, which may not be the measured centre, were 2.01 eV too high (62%). Against 46 measured levels of main-group defects in bulk crystals, placed in the middle of such stacks' channels, HSE06 gave a value for 43, and was 0.13 eV off on average (7% of the gap). That missed our marks, but beat predicting no change between like cases. Against 24 measured levels of transition metals placed likewise, HSE06 was 0.18 eV off on average (13% of the gap). That passed our check. Against 9 measured levels in insulators, which are less surely assigned, HSE06 gave a value for 7, and was 0.54 eV off on average (8% of the insulator's calculated gap), mostly too low. That missed our marks, but beat predicting no change between like cases. Against 36 measured valence offsets at insulators, HSE06 was 0.73 eV off on average (36% of their size), mostly too low. That missed our marks, but beat predicting no change between like cases. HSE06's isotropic hyperfine couplings were a median of 22% from 9 measured ones. That missed our marks, but beat predicting no change between like cases. For SiO₂ on strained Si₀.₅Ge₀.₅(001), the HSE06 barrier for electrons from Si₀.₅Ge₀.₅ into amorphous SiO₂, as a mean over its interfaces, is 0.70 eV (23%) under one laboratory's measurement. On SiO₂ on strained Si₀.₅Ge₀.₅(001): The disorder of so small a cell leaves a built-in field of about 0.5 V/nm in the film, in HSE06, which shifts its levels with depth."}], "members": [{"member": "25%: a dangling bond on Si, backed by three O, with Si₀.₇₅Ge₀.₂₅", "note": "The stack was built round an H atom at this site, so a larger passivant may have less room than one that was there as the insulator grew. Bare: In r²SCAN the search found a lower electronic state for charge −1, whose energy is given without a relaxation of its own. Bare: In charge 0 the atoms ended in different forms in HSE06 and r²SCAN, so part of their difference is one of structure.", "HSE06": 5.86, "HISS": 5.98, "r²SCAN": 5.9}, {"member": "50%: a dangling bond on Si, backed by three O, with Si₀.₅Ge₀.₅", "note": "The stack was built round an H atom at this site, so a larger passivant may have less room than one that was there as the insulator grew.", "HSE06": 5.87, "HISS": 5.99, "r²SCAN": 5.9}], "agreement": {"margin": 0.05, "all methods": {"on_each_member's_sign": {"agree": 2, "disagree": 0}, "on_each_pair's_order": {"agree": 0, "disagree": 0, "too_close_to_tell": 1}}, "HISS against HSE06": {"on_each_member's_sign": {"agree": 2, "disagree": 0}, "on_each_pair's_order": {"agree": 0, "disagree": 0, "too_close_to_tell": 1}, "mean_difference": 0.12, "mean_absolute_difference_as_percent_of_the_mean_size": 2.0, "mean_absolute_difference_in_changes_between_members_as_percent_of_their_mean_size": null}, "r²SCAN against HSE06": {"on_each_member's_sign": {"agree": 2, "disagree": 0}, "on_each_pair's_order": {"agree": 0, "disagree": 0, "too_close_to_tell": 1}, "mean_difference": 0.035, "mean_absolute_difference_as_percent_of_the_mean_size": 0.6, "mean_absolute_difference_in_changes_between_members_as_percent_of_their_mean_size": null}}}, {"quantity": "the energy that passivation takes up, in eV, with atoms exchanged with their elements and the Fermi level at mid-gap in the material that each member names", "methods_and_checks": [{"for": ["25%: a dangling bond on Si, backed by three O, with Si₀.₇₅Ge₀.₂₅"], "about": "Plane-wave PAW DFT, with waves that fade out about a cutoff of 510 eV and end at 561, the one k-point (¼, ¼, ¼) and 0.01 eV of Gaussian smearing. The meta-GGA r²SCAN and the screened hybrid HSE06 each relaxed all the atoms, at a fixed lattice. The learned potential PET-MAD proposed the forms. Each defect is in its lowest held charge, and a group such as OH is whole unless a note says otherwise. A layer's band edges are calculated apart, in the same functional on a k-mesh, and lined up by the potential at its inner atoms. They are the bulk material's, and lack a thin layer's confinement, though a monolayer's are those of the lone sheet. A crystal's have r²SCAN's shift from spin–orbit coupling, which nothing else has, and a glass's lie in the tails of its bands. Against 10 measured activation energies of H₂'s reaction with dangling bonds and of the H's loss, with zero-point terms, HSE06 was 0.35 eV off on average (16% of their size). That missed our marks, but beat predicting no change between like cases. The others' mean misses were: HISS 0.36 eV (17%), r²SCAN 0.39 eV (18%). At the Si and Ge of a channel, its barriers counted from H₂ in the gas were on average 0.33 eV too low (21%), and its energies to free an H atom 0.48 eV too high (18%). Some of the measured barriers count from H₂ dissolved in the oxide, which could move that first error by 0.1 eV (6%) either way. Those are all in Si, SiGe, SiC or SiO₂, and no other material's, passivant's or step's energy was checked. r²SCAN's anharmonic X–H stretches were on average 2.6% from 12 measured ones, some of them on free surfaces. That failed our check, as it did no better between like cases than predicting no change. Against 10 measured levels of dangling bonds at Si and SiC under SiO₂, HSE06 was 0.58 eV off on average (28% of the gap). That failed our check, as it did no better between like cases than predicting no change. On Si its +1/0 levels were on average 0.31 eV too low (28%), and its 0/−1 levels 0.13 eV too high (12%). On SiC those of a C adatom over a second-layer C, which may not be the measured centre, were 2.01 eV too high (62%). Against 46 measured levels of main-group defects in bulk crystals, placed in the middle of such stacks' channels, HSE06 gave a value for 43, and was 0.13 eV off on average (7% of the gap). That missed our marks, but beat predicting no change between like cases. Against 24 measured levels of transition metals placed likewise, HSE06 was 0.18 eV off on average (13% of the gap). That passed our check. Against 9 measured levels in insulators, which are less surely assigned, HSE06 gave a value for 7, and was 0.54 eV off on average (8% of the insulator's calculated gap), mostly too low. That missed our marks, but beat predicting no change between like cases. Against 36 measured valence offsets at insulators, HSE06 was 0.73 eV off on average (36% of their size), mostly too low. That missed our marks, but beat predicting no change between like cases. HSE06's isotropic hyperfine couplings were a median of 22% from 9 measured ones. That missed our marks, but beat predicting no change between like cases. On SiO₂ on strained Si₀.₇₅Ge₀.₂₅(001): The disorder of so small a cell leaves a built-in field of about 0.5 V/nm in the film, in HSE06, which shifts its levels with depth. The alloy's order has two planes of pure Si and two of half Ge in turn, which a trend with depth will follow. The three planes beside interface 2 have no Ge."}, {"for": ["50%: a dangling bond on Si, backed by three O, with Si₀.₅Ge₀.₅"], "about": "Plane-wave PAW DFT, with waves that fade out about a cutoff of 510 eV and end at 561, the one k-point (¼, ¼, ¼) and 0.01 eV of Gaussian smearing. The meta-GGA r²SCAN and the screened hybrid HSE06 each relaxed all the atoms, at a fixed lattice. The learned potential PET-MAD proposed the forms. Each defect is in its lowest held charge, and a group such as OH is whole unless a note says otherwise. A layer's band edges are calculated apart, in the same functional on a k-mesh, and lined up by the potential at its inner atoms. They are the bulk material's, and lack a thin layer's confinement, though a monolayer's are those of the lone sheet. A crystal's have r²SCAN's shift from spin–orbit coupling, which nothing else has, and a glass's lie in the tails of its bands. Against 10 measured activation energies of H₂'s reaction with dangling bonds and of the H's loss, with zero-point terms, HSE06 was 0.35 eV off on average (16% of their size). That missed our marks, but beat predicting no change between like cases. The others' mean misses were: HISS 0.36 eV (17%), r²SCAN 0.39 eV (18%). At the Si and Ge of a channel, its barriers counted from H₂ in the gas were on average 0.33 eV too low (21%), and its energies to free an H atom 0.48 eV too high (18%). Some of the measured barriers count from H₂ dissolved in the oxide, which could move that first error by 0.1 eV (6%) either way. Those are all in Si, SiGe, SiC or SiO₂, and no other material's, passivant's or step's energy was checked. r²SCAN's anharmonic X–H stretches were on average 2.6% from 12 measured ones, some of them on free surfaces. That failed our check, as it did no better between like cases than predicting no change. Against 10 measured levels of dangling bonds at Si and SiC under SiO₂, HSE06 was 0.58 eV off on average (28% of the gap). That failed our check, as it did no better between like cases than predicting no change. On Si its +1/0 levels were on average 0.31 eV too low (28%), and its 0/−1 levels 0.13 eV too high (12%). On SiC those of a C adatom over a second-layer C, which may not be the measured centre, were 2.01 eV too high (62%). Against 46 measured levels of main-group defects in bulk crystals, placed in the middle of such stacks' channels, HSE06 gave a value for 43, and was 0.13 eV off on average (7% of the gap). That missed our marks, but beat predicting no change between like cases. Against 24 measured levels of transition metals placed likewise, HSE06 was 0.18 eV off on average (13% of the gap). That passed our check. Against 9 measured levels in insulators, which are less surely assigned, HSE06 gave a value for 7, and was 0.54 eV off on average (8% of the insulator's calculated gap), mostly too low. That missed our marks, but beat predicting no change between like cases. Against 36 measured valence offsets at insulators, HSE06 was 0.73 eV off on average (36% of their size), mostly too low. That missed our marks, but beat predicting no change between like cases. HSE06's isotropic hyperfine couplings were a median of 22% from 9 measured ones. That missed our marks, but beat predicting no change between like cases. For SiO₂ on strained Si₀.₅Ge₀.₅(001), the HSE06 barrier for electrons from Si₀.₅Ge₀.₅ into amorphous SiO₂, as a mean over its interfaces, is 0.70 eV (23%) under one laboratory's measurement. On SiO₂ on strained Si₀.₅Ge₀.₅(001): The disorder of so small a cell leaves a built-in field of about 0.5 V/nm in the film, in HSE06, which shifts its levels with depth."}], "members": [{"member": "25%: a dangling bond on Si, backed by three O, with Si₀.₇₅Ge₀.₂₅", "note": "The stack was built round an H atom at this site, so a larger passivant may have less room than one that was there as the insulator grew. Bare: In r²SCAN the search found a lower electronic state for charge −1, whose energy is given without a relaxation of its own. Bare: In charge 0 the atoms ended in different forms in HSE06 and r²SCAN, so part of their difference is one of structure.", "HSE06": -5.47, "HISS": -5.75, "r²SCAN": -5.45}, {"member": "50%: a dangling bond on Si, backed by three O, with Si₀.₅Ge₀.₅", "note": "The stack was built round an H atom at this site, so a larger passivant may have less room than one that was there as the insulator grew.", "HSE06": -5.48, "HISS": -5.76, "r²SCAN": -5.45}], "agreement": {"margin": 0.05, "all methods": {"on_each_member's_sign": {"agree": 2, "disagree": 0}, "on_each_pair's_order": {"agree": 0, "disagree": 0, "too_close_to_tell": 1}}, "HISS against HSE06": {"on_each_member's_sign": {"agree": 2, "disagree": 0}, "on_each_pair's_order": {"agree": 0, "disagree": 0, "too_close_to_tell": 1}, "mean_difference": -0.28, "mean_absolute_difference_as_percent_of_the_mean_size": 5.1, "mean_absolute_difference_in_changes_between_members_as_percent_of_their_mean_size": null}, "r²SCAN against HSE06": {"on_each_member's_sign": {"agree": 2, "disagree": 0}, "on_each_pair's_order": {"agree": 0, "disagree": 0, "too_close_to_tell": 1}, "mean_difference": 0.025, "mean_absolute_difference_as_percent_of_the_mean_size": 0.5, "mean_absolute_difference_in_changes_between_members_as_percent_of_their_mean_size": null}}}]}